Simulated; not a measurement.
{"film": "amorphous Ga–Zn oxide (Ga:Zn = 2:1)", "defect": "an oxygen vacancy", "method": "Plane-wave PAW DFT in VASP 6.6.1, with the potentials In_d, Ga_d_GW, Zn, O and H, at 450 eV, in a periodic amorphous cell of about 72 metal atoms, made self-consistent at the one k-point (¼, ¼, ¼). Each run begins with a rough one in PBEsol, which in a charged cell gives a BRMIX warning, as it starts from neutral atoms. Every run is a single point at a structure that r²SCAN relaxed in our DFT code, in a cell that a learned potential had quenched. A defect's structure is a minimum from a search about one site. It needn't be the lowest there, nor its charge the stable one. The cell has one defect for about 100 O, and a uniform background cancels any charge. Its O are matched to the perfect film's by the least movement, which also names any vacant site, and a distance from the defect is from the nearest of that site and its H. r²SCAN and LAK are meta-GGAs, and HSE06 is a screened hybrid. A hyperfine coupling, as ESR or ENDOR sees it, is between the cell's one unpaired electron and a nucleus, with the atoms at rest, scalar relativity and no spin–orbit coupling. It has an isotropic (Fermi contact) part and a dipolar one, and its principal values include both. The core's polarisation is included for O, and left out for the metals. The nuclear g-factors are 5.586 for ¹H, −0.758 for ¹⁷O, 1.231 for ¹¹⁵In, 1.344 for ⁶⁹Ga and 0.350 for ⁶⁷Zn, from PySCF's table. An atom's spin is that within its own sphere, so the atoms' spins add up to less than one, and H's small sphere holds only about 37% of a neutral H atom's. The spread is the share of the atoms over which the spin lies, by the participation ratio of their spins' sizes. The pattern's standard deviation is that in field of all the ESR lines together, resolved splittings included, from the couplings of all the cell's In, Ga and H, taken as those isotopes, over all directions, at a g of 2 and in a much greater field. It isn't one line's width, and where one nucleus gives most of it, ESR may see separate lines. In, Ga and Zn count as bonded to O within 2.65, 2.35 and 2.5 Å, and to H within 2.45, 2.2 and 2.25, and H to O within 1.3.", "film's_making": "The film is modelled by 8 cubic, periodic and stoichiometric cells of 168 atoms, with no surface and no hydrogen of their own. A learned potential cooled each from a melt, at 10 K/ps from 1,900 to 700 K, at no pressure. r²SCAN relaxed the cells to zero pressure, though a cube keeps a shear stress of about 1 GPa, and aged them: it put a vacancy (neutral, and +2) or a proton at each O, or a hydride beside each metal atom, relaxed, undid that and relaxed again, and kept any form that was over 0.04 eV lower with no O–O or metal–metal bond. A wider search can still find lower ones. A sputtered or ALD film isn't made so, and its structure may differ.", "known_errors": "Such a form is almost never the stable one, and many sites have none. Of about 2,100, 99% lay over the mean of the two neighbouring charges in HSE06, and a neutral H atom by 1.7 to 3.2 eV. In eight small radicals in r²SCAN, each element's largest principal values were on average within 3% of those of PySCF with all electrons. In another, whose spin lies in a p orbital of O, r²SCAN's isotropic part there was 50% too large, and HSE06's 4%. At a Zn with spin in its d shell, the core's term that is left out can exceed the isotropic coupling. In six defects' cells in r²SCAN, four k-points moved the largest isotropic coupling by at most 3%, though in three the gap closed, so a larger cell, which wasn't tried, might not hold the electron so. LAK's and HSE06's values are at r²SCAN's structure, and would differ at their own. No second code has repeated a film.", "lab_check": "Against the largest principal values at ten nuclei, of interstitial Zn in ZnSe, H in CaF₂, muonium in MgO and the radicals ZnH, GaO and InO, HSE06's median miss was 5%, with eight within 30%, which passes our bars of 15% and three quarters. r²SCAN's was 5%, and LAK's 6%. But the only Ga and In among them, in GaO and InO, were 46 and 68% too small in HSE06, 30 and 44% in r²SCAN, and 10 and 12% in LAK. We found no measured coupling of a vacancy, or in a film.", "series": "Hyperfine couplings: oxygen vacancies in amorphous Ga–Zn oxide (Ga:Zn = 2:1)", "cell": {"name": "cell 2, site 87", "atoms_with_no_defect": "Ga48 Zn24 O96", "side_Å": 12.77, "film's_density_g/cm³": 5.08}, "charge": "+1", "metals_about_the_vacant_site_in_the_perfect_film": "GaZn2", "atoms_within_4_Å_of_the_defect_or_described_below,_by_their_numbers_in_this_cell,_xyz_in_Å": "the vacant site: 0.00 0.00 0.00; Zn 53: -0.57 -1.01 0.98; Ga 11: -0.83 1.55 0.91; O 147: -1.94 1.23 -0.71; O 166: 2.50 0.73 0.53; O 100: -1.26 -2.43 0.07; Zn 59: 0.39 -0.03 -2.80; O 82: 0.61 -1.17 2.54; O 143: 0.07 2.93 0.09; Ga 1: 2.22 -0.38 2.05; Zn 49: 1.81 2.47 -0.50; O 102: 1.92 1.25 -2.13; O 128: 1.22 -1.67 -2.37; Zn 58: -0.14 -2.86 -1.55; O 87: -0.07 1.82 2.70; O 92: -2.50 1.36 1.69; Ga 9: 3.18 0.23 -1.12; Ga 46: -3.51 0.65 0.25; Ga 35: -2.09 1.76 -2.44; O 90: -1.29 0.45 -3.42; Zn 71: -0.36 0.29 3.83; O 106: -3.76 -0.90 -0.67; Zn 63: 0.18 -2.90 3.44", "electrons": "one more than O²⁻, OH⁻, H⁻ and H₂ need", "spin's_spread": {"r²SCAN": 0.047, "LAK": 0.046, "HSE06": 0.042}, "atom_with_the_most_spin_in_its_sphere": {"r²SCAN": "Zn 53", "LAK": "Zn 53", "HSE06": "Zn 53"}, "nuclei,_which_are_any_H_and_the_atoms_with_the_most_spin_or_contact_density": [{"nucleus": "⁶⁷Zn of atom 53", "neighbours": "O at 1.82 and 1.97 Å; nearest metal Ga at 2.58 Å", "from_the_defect_Å": 1.52, "in_the_perfect_film": "O at 1.81, 1.90, 2.14 and 2.16 Å; nearest metal Ga at 2.71 Å", "moved_from_there_Å": 0.45, "spin_in_s,_p_and_d": {"r²SCAN": "0.083 0.070 0.017", "LAK": "0.089 0.075 0.014", "HSE06": "0.090 0.073 0.016"}, "isotropic_coupling_MHz": {"r²SCAN": 381, "LAK": 389, "HSE06": 399}, "principal_values_MHz": {"r²SCAN": [366, 375, 404], "LAK": [374, 381, 412], "HSE06": [384, 391, 423]}}, {"nucleus": "⁶⁹Ga of atom 11", "neighbours": "O at 1.84, 1.86, 1.96 and 1.99 Å; nearest metal Zn at 2.58 Å", "from_the_defect_Å": 1.98, "in_the_perfect_film": "O at 1.86, 1.90, 1.94, 1.97 and 1.97 Å; nearest metal Zn at 2.71 Å", "moved_from_there_Å": 0.13, "spin_in_s,_p_and_d": {"r²SCAN": "0.035 0.064 0.018", "LAK": "0.035 0.066 0.018", "HSE06": "0.039 0.071 0.019"}, "isotropic_coupling_MHz": {"r²SCAN": 645, "LAK": 635, "HSE06": 712}, "principal_values_MHz": {"r²SCAN": [597, 598, 741], "LAK": [583, 584, 739], "HSE06": [660, 661, 815]}}, {"nucleus": "¹⁷O of atom 82", "neighbours_(and_how_many_O_each_metal_has)": "Ga at 1.87 Å (4 O), Zn at 1.97 Å (2 O), Zn at 1.99 Å (4 O), Zn at 2.17 Å (4 O)", "from_the_defect_Å": 2.87, "in_the_perfect_film": "Ga at 1.80 Å (4 O), Zn at 2.03 Å (4 O), Zn at 2.06 Å (5 O), Zn at 2.14 Å (4 O)", "moved_from_there_Å": 0.2, "spin_in_s,_p_and_d": {"r²SCAN": "0.007 0.055 0.000", "LAK": "0.007 0.057 0.000", "HSE06": "0.008 0.053 0.000"}, "isotropic_coupling_MHz": {"r²SCAN": -68.2, "LAK": -67.5, "HSE06": -67.0}, "principal_values_MHz": {"r²SCAN": [-57.0, -57.3, -90.3], "LAK": [-56.7, -56.8, -88.8], "HSE06": [-55.7, -56.2, -89.1]}}, {"nucleus": "¹⁷O of atom 87", "neighbours_(and_how_many_O_each_metal_has)": "Zn at 1.93 Å (4 O), Ga at 1.96 Å (4 O), Zn at 2.04 Å (4 O), Zn at 2.19 Å (5 O)", "from_the_defect_Å": 3.26, "in_the_perfect_film": "Ga at 1.97 Å (5 O), Zn at 1.98 Å (4 O), Zn at 1.99 Å (4 O), Zn at 2.26 Å (5 O)", "moved_from_there_Å": 0.11, "spin_in_s,_p_and_d": {"r²SCAN": "0.004 0.057 0.000", "LAK": "0.004 0.057 0.000", "HSE06": "0.004 0.055 0.000"}, "isotropic_coupling_MHz": {"r²SCAN": -33.3, "LAK": -35.2, "HSE06": -33.3}, "principal_values_MHz": {"r²SCAN": [-22.1, -22.1, -55.7], "LAK": [-24.6, -24.7, -56.4], "HSE06": [-22.2, -22.4, -55.3]}}, {"nucleus": "⁶⁷Zn of atom 63", "neighbours": "O at 1.96, 1.99, 1.99 and 2.06 Å; nearest metal Ga at 2.82 Å", "from_the_defect_Å": 4.5, "in_the_perfect_film": "O at 1.91, 1.98, 2.05, 2.06 and 2.49 Å; nearest metal Ga at 2.87 Å", "moved_from_there_Å": 0.24, "spin_in_s,_p_and_d": {"r²SCAN": "0.003 0.002 0.001", "LAK": "0.002 0.002 0.001", "HSE06": "0.002 0.002 0.001"}, "isotropic_coupling_MHz": {"r²SCAN": 12.7, "LAK": 10.6, "HSE06": 10.4}, "principal_values_MHz": {"r²SCAN": [12.0, 12.2, 13.8], "LAK": [10.0, 10.1, 11.8], "HSE06": [9.8, 9.9, 11.4]}}, {"nucleus": "⁶⁹Ga of atom 35", "neighbours": "O at 1.81, 1.82, 1.85 and 1.91 Å; nearest metal Zn at 3.08 Å", "from_the_defect_Å": 3.66, "in_the_perfect_film": "O at 1.81, 1.82, 1.85 and 1.93 Å; nearest metal Ga at 3.05 Å", "moved_from_there_Å": 0.19, "spin_in_s,_p_and_d": {"r²SCAN": "0.002 0.002 0.001", "LAK": "0.002 0.002 0.001", "HSE06": "0.002 0.002 0.001"}, "isotropic_coupling_MHz": {"r²SCAN": 46.9, "LAK": 42.3, "HSE06": 42.1}, "principal_values_MHz": {"r²SCAN": [44.5, 44.8, 51.4], "LAK": [39.7, 40.1, 47.1], "HSE06": [39.7, 40.0, 46.7]}}], "ESR_pattern's_standard_deviation_mT": {"whole": {"r²SCAN": 26.0, "LAK": 25.6, "HSE06": 28.6}, "without_the_nucleus_that_adds_most": {"r²SCAN": 2.2, "LAK": 1.9, "HSE06": 1.8}}, "run_times": ["r²SCAN single point with spin, and hyperfine couplings, in VASP (167 atoms): 1,309 s on 16 vCPUs (Intel Xeon).", "LAK single point with spin, and hyperfine couplings, in VASP (167 atoms): 2,162 s on 16 vCPUs (Intel Xeon).", "HSE06 single point with spin, and hyperfine couplings, in VASP (167 atoms): 4,102 s on 32 vCPUs (AMD EPYC)."]}